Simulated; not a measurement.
{"material": "amorphous Hf₀.₆Ca₀.₄O₁.₃₇N₀.₁₅ on 4H-SiC", "family": "amorphous insulators on GaN and silicon carbide", "design": {"channel": "4H-SiC", "host": "Hf", "guest": "Ca", "share": 0.4, "nitrogen": 0.1}, "what": "one cell of amorphous Hf₀.₆Ca₀.₄O₁.₃₇N₀.₁₅", "formula": "Ca16Hf24N6O55", "method": "Quenched from the melt with the learned potential PET-MAD, which also gave the vibrations, and relaxed with its cell in r²SCAN (our DFT code). The gap with vibrations is from one snapshot, so its difference from the gap at rest is noisy. A gap is at Γ. It passes over one filled level for every 20 anions, and up to as many empty ones that are spread over fewer than ten atoms. The optical permittivity is from r²SCAN in VASP.", "check_against_measurements": {"summary": "Barriers for holes were compared with 18 photoemission values from three groups, mostly of simple oxides on GaN. A change of insulator within one group's values was 0.63 eV off, against 1.03 eV for predicting no change, but among the metal oxides alone it was hardly better than predicting no change. Barriers for electrons failed the same check (1.6 eV off, no better than no change), and oxynitrides, the interface's own dipole and the other properties are unchecked.", "properties": {"barrier for holes": {"bar": "missed, with an error in a change of 0.63 eV, where 0.5 was allowed and predicting no change gives 1.03", "least_change_taken_as_resolved": "0.65 eV"}}, "failed": {"barrier for electrons": "an error in a change of 1.63 eV, against a bar of 0.50 and 1.60 for predicting no change"}}, "known_limit": "Against 12 measured cases on GaN and SiC, ten of this method's conduction edges were within about 0.8 eV, as often high as low. MgO's was about 3 eV too low, and that of an oxide of Al and Ti 1.5 eV too high. So a change in the barrier for electrons between insulators was no better than predicting none.", "caveats": ["By our own rule, a cell is partly crystallised if its cations' strongest Bragg peak is over half a perfect crystal's. Glassy ones have 0.15 to 0.4 of it, and some lie between.", "The hybrid's gaps of these glasses can miss those of real films by about 2 eV either way. Silica's is 9.9 eV against a measured 8.9 (Afanas'ev and Stesmans, 2000), and MgO's barriers on GaN are 2.3 eV for holes and 0.1 for electrons, against a measured 1.2 and 2.8 (Supardan and colleagues, 2019)."], "quench_ps": 13.8, "partly_crystallised": false, "density_g_cm3": 6.692, "optical_permittivity_zz": 3.822, "gap_ev": {"r2scan": 3.838, "hse06": 4.688, "dielectric_dependent_pbe0": 5.516, "dielectric_dependent_pbe0_with_vibrations": 5.098}, "cations": {"Ca": {"anions_around": 5.875, "median_bond_angstrom": 2.38}, "Hf": {"anions_around": 5.708, "median_bond_angstrom": 2.084}}, "largest_force_left_ev_angstrom": 0.056, "structure_from_learned_potential": {"lattice_angstrom": [[11.356, 0.0, 0.0], [0.0, 11.356, 0.0], [0.0, 0.0, 11.356]], "sites_fractional": [["O", 0.5724, 0.621, 0.6117], ["Ca", 0.4139, 0.0393, 0.6767], ["Hf", 0.134, 0.8922, 0.5477], ["O", 0.0229, 0.9753, 0.661], ["Ca", 0.3834, 0.3411, 0.3162], ["O", 0.9045, 0.1838, 0.6541], ["O", 0.8166, 0.1932, 0.2053], ["Ca", 0.7618, 0.553, 0.9476], ["O", 0.0493, 0.8187, 0.1391], ["O", 0.7329, 0.5065, 0.7576], ["Hf", 0.9977, 0.8255, 0.3086], ["O", 0.9478, 0.6004, 0.9503], ["O", 0.776, 0.91, 0.0326], ["O", 0.5673, 0.7375, 0.3712], ["Hf", 0.3401, 0.6049, 0.9532], ["Hf", 0.3783, 0.9223, 0.9393], ["O", 0.2908, 0.2378, 0.4455], ["O", 0.4822, 0.3994, 0.507], ["Hf", 0.8436, 0.9379, 0.5763], ["O", 0.2597, 0.6868, 0.106], ["N", 0.9529, 0.4005, 0.3538], ["Ca", 0.5901, 0.4066, 0.1398], ["N", 0.4212, 0.7529, 0.9042], ["Hf", 0.1219, 0.9817, 0.8433], ["N", 0.371, 0.467, 0.1014], ["O", 0.5445, 0.1817, 0.7332], ["O", 0.2102, 0.3302, 0.9396], ["O", 0.741, 0.186, 0.8561], ["O", 0.3541, 0.5842, 0.5686], ["O", 0.357, 0.6224, 0.3334], ["Hf", 0.0744, 0.4422, 0.9437], ["Hf", 0.731, 0.6572, 0.6661], ["Hf", 0.3837, 0.3491, 0.9636], ["O", 0.6175, 0.6481, 0.0801], ["O", 0.566, 0.3333, 0.9539], ["O", 0.4036, 0.4716, 0.8365], ["O", 0.0313, 0.8132, 0.8631], ["Hf", 0.2666, 0.0695, 0.3968], ["O", 0.211, 0.9824, 0.9975], ["Ca", 0.3979, 0.7402, 0.6939], ["Hf", 0.4872, 0.0668, 0.212], ["O", 0.8831, 0.6875, 0.3137], ["O", 0.0816, 0.5687, 0.5495], ["O", 0.974, 0.8248, 0.4976], ["Hf", 0.8995, 0.3431, 0.1847], ["Ca", 0.1883, 0.1832, 0.0764], ["N", 0.1774, 0.5971, 0.8882], ["Hf", 0.7184, 0.1474, 0.6825], ["Hf", 0.0742, 0.1573, 0.6178], ["Ca", 0.2339, 0.8903, 0.175], ["O", 0.3995, 0.1697, 0.9906], ["Hf", 0.9599, 0.5694, 0.4186], ["Hf", 0.5776, 0.1551, 0.9236], ["O", 0.7064, 0.0423, 0.521], ["Ca", 0.0581, 0.6467, 0.7331], ["O", 0.1287, 0.1485, 0.7855], ["O", 0.2997, 0.0923, 0.2221], ["Hf", 0.2227, 0.639, 0.4663], ["Hf", 0.4993, 0.5738, 0.4537], ["O", 0.4842, 0.8818, 0.5879], ["N", 0.7916, 0.9724, 0.7382], ["O", 0.8831, 0.9514, 0.2872], ["O", 0.7811, 0.4533, 0.1327], ["Hf", 0.5883, 0.8971, 0.4534], ["Ca", 0.882, 0.3937, 0.6407], ["O", 0.9707, 0.0285, 0.9283], ["O", 0.6192, 0.091, 0.0838], ["Ca", 0.7141, 0.6309, 0.248], ["O", 0.2268, 0.4619, 0.4015], ["Hf", 0.7686, 0.0234, 0.175], ["Ca", 0.4608, 0.7168, 0.189], ["Hf", 0.8631, 0.895, 0.8792], ["Ca", 0.5723, 0.4024, 0.7142], ["Ca", 0.6165, 0.8038, 0.9585], ["Ca", 0.935, 0.2109, 0.87], ["O", 0.0828, 0.5315, 0.1116], ["O", 0.2336, 0.0419, 0.5762], ["O", 0.2849, 0.9281, 0.7838], ["O", 0.0817, 0.1412, 0.4256], ["Ca", 0.6413, 0.3036, 0.4171], ["O", 0.1858, 0.3359, 0.2261], ["O", 0.6341, 0.9739, 0.2791], ["Hf", 0.0769, 0.6941, 0.0149], ["O", 0.4416, 0.013, 0.3889], ["N", 0.1714, 0.8991, 0.3725], ["O", 0.2066, 0.7522, 0.6129], ["O", 0.9962, 0.304, 0.0439], ["Ca", 0.2975, 0.3933, 0.5916], ["O", 0.107, 0.6466, 0.326], ["O", 0.7298, 0.8089, 0.5478], ["O", 0.7094, 0.3023, 0.5984], ["O", 0.9834, 0.4024, 0.806], ["Hf", 0.2247, 0.5254, 0.2136], ["O", 0.5231, 0.9867, 0.8717], ["O", 0.7606, 0.7396, 0.827], ["Hf", 0.1137, 0.315, 0.3931], ["O", 0.5304, 0.2337, 0.2584], ["O", 0.1047, 0.3253, 0.5768], ["O", 0.8469, 0.5794, 0.5569], ["O", 0.5949, 0.4889, 0.3263], ["O", 0.4315, 0.9094, 0.1175]]}, "structure_after_r2scan": {"lattice_angstrom": [[11.758, 0.052, 0.003], [0.052, 11.421, -0.113], [0.003, -0.113, 10.884]], "sites_fractional": [["O", 0.5806, 0.6216, 0.608], ["Ca", 0.4117, 0.044, 0.6648], ["Hf", 0.1332, 0.8959, 0.5467], ["O", 0.0201, 0.9818, 0.6546], ["Ca", 0.3802, 0.3348, 0.3171], ["O", 0.9034, 0.1865, 0.6538], ["O", 0.8092, 0.1933, 0.2154], ["Ca", 0.7764, 0.5567, 0.9496], ["O", 0.0502, 0.8217, 0.132], ["O", 0.7318, 0.5059, 0.7567], ["Hf", 0.9937, 0.8305, 0.3042], ["O", 0.9551, 0.6012, 0.9394], ["O", 0.7743, 0.9089, 0.0412], ["O", 0.5666, 0.7359, 0.3677], ["Hf", 0.3327, 0.5995, 0.9406], ["Hf", 0.3769, 0.9237, 0.9388], ["O", 0.2888, 0.243, 0.4568], ["O", 0.4814, 0.4018, 0.5077], ["Hf", 0.8488, 0.9326, 0.5694], ["O", 0.2549, 0.6825, 0.0978], ["N", 0.961, 0.4085, 0.3582], ["Ca", 0.5885, 0.4275, 0.1259], ["N", 0.4175, 0.7493, 0.9091], ["Hf", 0.1199, 0.9788, 0.8488], ["N", 0.3727, 0.4712, 0.093], ["O", 0.5517, 0.1705, 0.7246], ["O", 0.2097, 0.3309, 0.9375], ["O", 0.7365, 0.1784, 0.8625], ["O", 0.3602, 0.5907, 0.5741], ["O", 0.3585, 0.6275, 0.329], ["Hf", 0.0729, 0.4362, 0.9404], ["Hf", 0.7347, 0.6559, 0.6669], ["Hf", 0.3796, 0.3423, 0.9554], ["O", 0.6241, 0.6444, 0.0782], ["O", 0.5562, 0.3292, 0.9451], ["O", 0.3916, 0.4557, 0.817], ["O", 0.033, 0.8133, 0.8571], ["Hf", 0.2602, 0.079, 0.3971], ["O", 0.2121, 0.9816, 0.0029], ["Ca", 0.3923, 0.752, 0.6926], ["Hf", 0.4819, 0.065, 0.2206], ["O", 0.8904, 0.6867, 0.3032], ["O", 0.0939, 0.5642, 0.5483], ["O", 0.9808, 0.8121, 0.5008], ["Hf", 0.8943, 0.3393, 0.1924], ["Ca", 0.183, 0.184, 0.0743], ["N", 0.1749, 0.5897, 0.873], ["Hf", 0.7225, 0.1442, 0.6784], ["Hf", 0.0704, 0.1623, 0.623], ["Ca", 0.2338, 0.881, 0.177], ["O", 0.397, 0.1642, 0.9749], ["Hf", 0.9707, 0.5794, 0.419], ["Hf", 0.5739, 0.1495, 0.9201], ["O", 0.7127, 0.0348, 0.5195], ["Ca", 0.0434, 0.6483, 0.7245], ["O", 0.1169, 0.1462, 0.7996], ["O", 0.304, 0.1017, 0.22], ["Hf", 0.2293, 0.6374, 0.4674], ["Hf", 0.4981, 0.5741, 0.4537], ["O", 0.4923, 0.8823, 0.5947], ["N", 0.8019, 0.9687, 0.7401], ["O", 0.8711, 0.9488, 0.3036], ["O", 0.7828, 0.4495, 0.1334], ["Hf", 0.5956, 0.8908, 0.4582], ["Ca", 0.8757, 0.3914, 0.6386], ["O", 0.9728, 0.0225, 0.9413], ["O", 0.614, 0.0833, 0.0863], ["Ca", 0.7162, 0.6365, 0.257], ["O", 0.2382, 0.4645, 0.4009], ["Hf", 0.7581, 0.0246, 0.1853], ["Ca", 0.4614, 0.7127, 0.1782], ["Hf", 0.8685, 0.8928, 0.8867], ["Ca", 0.5753, 0.4, 0.7151], ["Ca", 0.6166, 0.8073, 0.955], ["Ca", 0.9252, 0.2023, 0.8793], ["O", 0.0864, 0.5309, 0.1083], ["O", 0.2249, 0.0466, 0.5808], ["O", 0.2829, 0.9294, 0.781], ["O", 0.0849, 0.156, 0.4208], ["Ca", 0.6353, 0.3079, 0.4098], ["O", 0.1924, 0.3384, 0.2243], ["O", 0.6269, 0.9729, 0.2878], ["Hf", 0.0817, 0.6899, 0.0093], ["O", 0.4322, 0.0202, 0.4007], ["N", 0.157, 0.916, 0.3661], ["O", 0.2098, 0.7579, 0.6075], ["O", 0.9979, 0.3012, 0.0535], ["Ca", 0.302, 0.4028, 0.6112], ["O", 0.1137, 0.6533, 0.3251], ["O", 0.7356, 0.8038, 0.5413], ["O", 0.7096, 0.2993, 0.5953], ["O", 0.9665, 0.3891, 0.8151], ["Hf", 0.2284, 0.523, 0.2092], ["O", 0.5204, 0.9794, 0.8698], ["O", 0.7648, 0.7392, 0.831], ["Hf", 0.119, 0.3267, 0.4012], ["O", 0.526, 0.2324, 0.2572], ["O", 0.1108, 0.3285, 0.591], ["O", 0.8676, 0.5885, 0.5718], ["O", 0.5996, 0.4916, 0.3253], ["O", 0.4271, 0.9081, 0.1234]]}, "run_times": ["r²SCAN and HSE06 on the channel's crystal in our DFT code (8 atoms): 8 s on 16 vCPUs (Intel Xeon).", "melt, quench and vibrations of the glass with PET-MAD, 6 runs (101 atoms): 1,464 to 1,918 s each on 4 vCPUs (AMD EPYC).", "r²SCAN relaxation of the glass in our DFT code, 6 runs (101 atoms): 268 to 666 s each on 16 vCPUs (Intel Xeon).", "levels of the glass in our DFT code, once with HSE06 and twice with dielectric-dependent PBE0, 6 runs (101 atoms): 669 to 1,122 s each on 16 vCPUs (Intel Xeon).", "melt and quench of the insulator on the channel with PET-MAD, 10 runs (280 atoms): 559 to 4,342 s each on 16 vCPUs (AMD EPYC, Intel Xeon).", "r²SCAN relaxation of the stack in our DFT code, 10 runs (376 atoms): 267 to 807 s each on 16 vCPUs (Intel Xeon)."]}